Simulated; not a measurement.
{"formula": "EuHfRh2", "space_group": "P4/mmm", "property": "plasma frequency and Fermi velocity", "method": {"name": "r²SCAN", "program": "The DFT code and BoltzTraP2 26.3.1", "known_error": "In our tests on 28 metals, its plasma frequencies missed the measured ones by 13% in the median and were mostly too high, most of all in the magnets Fe and FeSn, at 1.7 and 2.6 times the measured."}, "notes": ["BoltzTraP2 interpolated the bands from 1560 irreducible k-points. The sums over the Fermi surface are at 300 K, without spin–orbit coupling. The plasma frequency is Drude's, unscreened. All electrons are taken to have one mean free path λ, which isn't calculated. Correlations that make electrons heavier are left out.", "These are the figures of the magnetic order that is given, and can change much with that order.", "The remaining notes are on the crystal's structure and ground state.", "r²SCAN puts Eu's filled 4f levels too high, which narrows the gap of a compound of divalent Eu or closes it, and its volume can be 5% too small.", "r²SCAN can choose the wrong magnetic order in a metal."], "caution": "The crystal's structure or ground state is in some doubt; see the notes after the results.", "values": {"plasma_frequency_eV": 3.56, "rms_fermi_velocity_1e5_m_per_s": 4.24, "resistivity_times_mean_free_path_1e-16_ohm_m2": 19.3, "lowest_plasma_frequency_eV": 3.42, "highest_plasma_frequency_eV": 3.63, "resistivity_times_mean_free_path_along_best_axis_1e-16_ohm_m2": 19.3, "resistivity_times_mean_free_path_along_worst_axis_1e-16_ohm_m2": 19.4, "spin_polarisation_of_current_percent": -26}, "structure": {"cell": {"a": 3.257, "c": 7.27}, "sites": [["Eu", "1a", 0, 0, 0], ["Hf", "1b", 0, 0, 0.5], ["Rh", "2h", 0.5, 0.5, 0.2927]], "relaxed_in": "r²SCAN", "starting_structure": "a calculated one from the Alexandria database"}, "ground_state": {"method": "r²SCAN", "program": "dft", "energy_above_hull_meV_per_atom": 0, "magnetic_order": "ferromagnetic"}, "notes_on_the_results": {"notes": ["The plasma frequency is 3.63 eV in the ab plane and 3.42 along c, with a root mean square of 3.56.", "The resistivity times λ is 19.4 × 10⁻¹⁶ Ω m² in the ab plane and 19.3 along c, with a harmonic mean of 19.3.", "The mean plasma frequency is 2.17 eV for the majority spin and 2.82 eV for the minority spin, which add in squares. In these sums the two spins have 0.37 and 0.15 states per eV and atom, with root-mean-square velocities of 3.08 and 6.19 × 10⁵ m/s. With one relaxation time, the current's spin polarisation is 26%, in favour of the minority spin.", "The remaining notes are on the crystal's structure and ground state.", "Spin–orbit coupling takes the ground state's density of states at the Fermi level from 0.56 to 0.74 per eV per atom. So large a change may come from a sharp peak, and is then unreliable."]}, "run_times": {"this_property": ["r²SCAN single point with band energies, 8 runs (4 atoms, 3,200 k-points, spin-polarised): from 9 s (bands at 105 k-points) to 14 s (bands at 780 k-points) on 16 vCPUs (AMD EPYC), summing to 87 s.", "BoltzTraP2, band interpolation and Boltzmann transport, 4 runs (4 atoms): from 29 s (14 bands, 105 irreducible k-points) to 45 s (15 bands, 1,560 irreducible k-points) on 4 vCPUs (AMD EPYC), summing to 2.4 min.", "Together these used 33 vCPU-minutes."]}}